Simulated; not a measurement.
{"formula": "C2H2AgN3", "space_group": "P-1", "property": "effective masses", "method": {"name": "r²SCAN+rVV10 without spin–orbit coupling or phonons, as the bare bands' conductivity masses, averaged over each edge's carriers at 300 K", "program": "The DFT code and BoltzTraP2 26.3.1", "known_error": "We have no test on bands as narrow as its holes', whose masses depend strongly on the functional, and whose real carriers often hop as small polarons, while in our tests the electrons' masses of 12 semiconductors were 8% off HSE06's."}, "notes": ["A carrier's mass is the harmonic mean over directions.", "The distance to the next band is the least at one k-point, among the states within 0.1 eV of the edge.", "Coordinates of k are in the reciprocal axes of the conventional cell.", "The remaining notes are on the crystal's structure and ground state.", "The gap in r²SCAN+rVV10 is typically 20 to 30% too narrow, by our tests."], "caution": "The crystal's structure or ground state is in some doubt; see the notes after the results.", "structure": {"cell": {"a": 7.708, "b": 8.64, "c": 11.425, "alpha": 80, "beta": 78.46, "gamma": 86.79}, "sites": [["Ag", "2i", 0.0853, 0.1594, 0.461], ["Ag", "2i", 0.1913, 0.6112, 0.7522], ["Ag", "2i", 0.3615, 0.925, 0.9597], ["Ag", "2i", 0.407, 0.3163, 0.2646], ["C", "2i", 0.046, 0.1317, 0.0972], ["C", "2i", 0.179, 0.6044, 0.3774], ["C", "2i", 0.1985, 0.011, 0.2189], ["C", "2i", 0.259, 0.1004, 0.7046], ["C", "2i", 0.2643, 0.457, 0.0136], ["C", "2i", 0.3029, 0.4621, 0.5069], ["C", "2i", 0.3466, 0.9319, 0.5922], ["C", "2i", 0.4153, 0.3339, 0.8831], ["N", "2i", 0.0007, 0.1944, 0.1971], ["N", "2i", 0.1003, 0.116, 0.2761], ["N", "2i", 0.1314, 0.665, 0.4783], ["N", "2i", 0.1689, 0.0152, 0.1063], ["N", "2i", 0.2126, 0.5719, 0.5627], ["N", "2i", 0.2473, 0.0644, 0.5965], ["N", "2i", 0.2875, 0.4773, 0.3902], ["N", "2i", 0.2872, 0.446, 0.8952], ["N", "2i", 0.361, 0.999, 0.763], ["N", "2i", 0.3691, 0.359, 0.0713], ["N", "2i", 0.4181, 0.8893, 0.6894], ["N", "2i", 0.4673, 0.2788, 0.9863], ["H", "2i", -0.0098, 0.1698, 0.0171], ["H", "2i", 0.1346, 0.652, 0.2943], ["H", "2i", 0.193, 0.2005, 0.7408], ["H", "2i", 0.1699, 0.5364, 0.0572], ["H", "2i", 0.2932, 0.933, 0.2588], ["H", "2i", 0.3665, 0.8668, 0.5179], ["H", "2i", 0.3813, 0.3709, 0.5504], ["H", "2i", 0.4706, 0.2936, 0.7989]], "relaxed_in": "r²SCAN+rVV10", "starting_structure": "a measured one from the Crystallography Open Database"}, "values": {"electron_mass_mₑ": 0.76, "electron_masses_by_direction_mₑ": {"at 13° from c": 0.56, "at 13° from [1−10]": 0.58, "at 19° from [110]": 2.2}, "electron_density_of_states_mass_mₑ": 0.88, "effective_density_of_conduction_states_at_300_K_per_cm3": 2.1e+19, "conduction_bottom_at": "Γ", "distance_to_the_next_conduction_band_eV": 0.29, "hole_mass_mₑ": 5.5, "hole_masses_by_direction_mₑ": {"at 6° from [1−11]": 3.4, "at 4° from [1−1−1]": 6.3, "at 18° from [110]": 10}, "hole_density_of_states_mass_mₑ": 6.6, "effective_density_of_valence_states_at_300_K_per_cm3": 4.2e+20, "valence_top_at": "near k = (0.32, 0.25, −0.09)", "distance_to_the_next_valence_band_eV": 0.02}, "ground_state": {"method": "r²SCAN+rVV10", "program": "dft", "energy_above_hull_meV_per_atom": 272, "magnetic_order": "none"}, "notes_on_the_results": {"notes": ["The remaining notes are on the crystal's structure and ground state.", "Its volume ends 6% smaller than in the measured structure from which it began.", "The crystal's strongest bonds, judged by their lengths, formed layers before its relaxation, and now form a three-dimensional network."]}, "run_times": {"this_property": ["r²SCAN+rVV10 single point with band energies, 6 runs (64 atoms, 18 k-points): from 11 s (bands at 1 k-point) to 1.7 min (bands at 320 k-points) on 16 vCPUs (AMD EPYC), summing to 6.2 min.", "BoltzTraP2, band interpolation and Boltzmann transport (64 atoms, 11 bands, 554 irreducible k-points): 7 s on 4 vCPUs (AMD EPYC).", "Together these used 1.7 vCPU-hours."]}}